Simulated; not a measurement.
{"formula": "TaPd3", "space_group": "I4/mmm", "property": "relaxed structure and ground state", "method": {"name": "SCAN", "program": "VASP 6.6.1", "in_general": "The crystal is relaxed with density functional theory in VASP, a plane-wave PAW code, using SCAN, a meta-GGA functional, with spin. DFT starts from a learned potential's guess (PET-MAD or PET-OMat) where that lies near the starting structure, and from the starting structure too where the guess goes far. A few collinear magnetic orders are tried wherever a moment survives, and the relaxation keeps the starting symmetry unless such an order lowers it. All this is at 0 K, for perfectly ordered crystals, without zero-point energy, spin–orbit coupling, a Hubbard U or long-range dispersion forces. VASP gives the energies, forces and stresses, and our own optimiser moves the atoms and the cell, with the stress corrected for the finite cutoff."}, "structure": {"cell": {"a": 3.879, "c": 7.949}, "sites": [["Ta", "2a", 0, 0, 0], ["Pd", "2b", 0, 0, 0.5], ["Pd", "4d", 0, 0.5, 0.25]], "relaxed_in": "SCAN", "starting_structure": "a measured one from the Crystallography Open Database", "before_relaxation": {"space_group": "I4/mmm", "cell": {"a": 3.88, "c": 7.978}, "sites": [["Ta", "2a", 0, 0, 0], ["Pd", "2b", 0, 0, 0.5], ["Pd", "4d", 0, 0.5, 0.25]]}}, "values": {"volume_Å3_per_atom": 14.95, "density_g_per_cm3": 13.89, "formation_energy_eV_per_atom": -0.501, "band_gap_eV": 0.0, "magnetic_order": "none"}, "measured": ["Measured at an unlisted temperature: a = 3.880 Å and c = 7.978 Å (Transactions of the Metallurgical Society of AIME 227, 1028, 1963; COD 1523443). The relaxed volume is 0.4% smaller."], "notes_on_the_results": {"notes": ["Relaxed TaPd₃: space group I4/mmm, 4 atoms in the primitive cell, 14.95 Å³ per atom, 13.89 g/cm³", "Neighbours: Ta has 12 Pd (4 at 2.74 and 8 at 2.78 Å) [cuboctahedron]. Pd1 has 4 Ta at 2.74 Å and 8 Pd at 2.78 Å [cuboctahedron]. Pd2 has 8 Pd (4 at 2.74 and 4 at 2.78 Å) and 4 Ta at 2.78 Å [cuboctahedron]. The shortest Ta–Ta distance is 3.88 Å.", "Formation energy: −0.501 eV per atom, from bcc Ta (space group Im-3m) and fcc Pd (space group Fm-3m, ferromagnetic in SCAN, unlike the real metal).", "Magnetism: no moments. No lower state came from starting with parallel spins.", "Band gap (SCAN): none, so it is a metal. The density of states at the Fermi level, averaged over about 0.1 eV, is 0.32 per eV per atom."]}, "run_times": {"this_calculation": ["VASP, SCAN single point, 3 runs (4 atoms, light settings): from 48 s (75 k-points, spin-polarised) to 5.0 min (400 k-points, spin-polarised) on 4 vCPUs (AMD EPYC), summing to 6.8 min.", "The learned potential PET-OMat, finite-difference Hessian to precondition DFT's relaxation, 2 runs (4 atoms): 10 to 12 s each on 4 vCPUs.", "VASP, SCAN relaxation (4 atoms, 400 k-points, 3 steps): 4.3 min on 4 vCPUs (AMD EPYC).", "VASP, SCAN relaxation (4 atoms, 2,025 k-points, 3 steps): 9.5 min on 16 vCPUs (Intel Xeon).", "VASP, SCAN single point with band energies (4 atoms, 800 k-points, bands at 199 k-points): 4.7 min on 4 vCPUs (AMD EPYC).", "Together these used 3.6 vCPU-hours."]}}